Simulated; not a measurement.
{"material": "amorphous SiO₂/largely crystalline HfO₂ with an oxide layer of 75% Gd and 25% V", "family": "dipole layers between amorphous silica and largely crystalline hafnia", "design": {"dopant": "V", "codopant": "Gd", "share": 75}, "added_cations_1e14_per_cm2": {"Gd": 5.44, "V": 1.81}, "method": "Learned potentials made this structure. NEP89 quenched the two films, and PET-MAD relaxed them, and then, with every mass set to 25 u, melted the middle of the stack at 5000 K, held it at 3200 K for 4.5 ps, cooled it to 1400 K in 9 ps and then to 100 K, and relaxed it. r²SCAN in VASP at 420 eV (PAW, Γ point, dipole correction) then relaxed it for up to 12 steps, towards 0.12 eV/Å. Atoms tagged 0 stayed where the potentials put them, and those tagged 2 moved as one body. A threshold shift is the vacuum step of a blank, which is the same stack with a layer of HfO₂, less this stack's. The learned potential is poor for open 4f shells, so it melted Y in place of Gd, and only the DFT relaxation tells the two apart. There Gd is trivalent, with its 4f electrons held in the core, so their levels are left out of the gap. Our DFT code has no PAW file of Eu, Gd or Yb with 4f in the core, so VASP calculated these cells. The undoped ones are our DFT code's.", "check_against_measurements": "This method missed its check: for six elements, differences between mean shifts were 0.32 V off, where 0.25 was allowed and predicting no change gives 0.44. That supports a large change's direction, and not its size. The other quantities are unchecked. Measured with Gd alone, in other stacks: about −0.35 V from a cap of unknown dose, though +0.11 V without the gate's silicon overlayer (Caraveo-Frescas et al., Applied Physics Letters, 2012). No measured shift was compared for V.", "limits": "There is no silicon channel, gate metal or fixed charge, and the layer was put at the interface by hand. The potentials have no explicit long-range electrostatics. PET-MAD's energies favour large dipoles more than r²SCAN's do, so it probably exaggerates differences between layers. The slab's free faces can set its gap. The melt's height is fixed by an assumed volume for each oxide, which the added thickness mostly repeats.", "note": "This is one small glass. Its step scatters from glass to glass by 0.6 to 1.2 V, depending on the layer, so only the mean of many is a prediction. A state's shares are of its weight inside VASP's PAW spheres, and another division would give other shares.", "zero_of_the_shifts": "The blank only adds HfO₂ to HfO₂, which should shift nothing, yet its vacuum step lies 0.26 ± 0.05 V from that of the stack with no layer, for an unknown cause. So the zero of these shifts is unsure by about that much, and those from the blank were mostly more negative than the measured ones.", "threshold_shift_of_all_cells_V": {"mean": -0.349, "standard_error": 0.066, "cells": 128, "mean_from_the_stack_with_no_layer": -0.084}, "r2SCAN": {"vacuum_step_hafnia_less_silica_eV": -0.029, "slab_gap_eV": 2.649, "highest_filled_state_shares": {"Si": 0.0, "O": 0.94, "Hf": 0.06, "Gd": 0.0, "V": 0.0}, "lowest_empty_state_shares": {"Si": 0.0, "O": 0.18, "Hf": 0.05, "Gd": 0.0, "V": 0.77}, "threshold_shift_V": -1.375, "largest_force_left_eV_per_angstrom": 0.405, "dopants": {"Gd": {"effective_coordination_number": 5.05, "oxygen_bond_angstrom": 2.26, "share_of_its_oxygens_on_Si": 0.41, "share_of_its_oxygens_on_Hf": 0.5}, "V": {"effective_coordination_number": 3.78, "oxygen_bond_angstrom": 1.715, "share_of_its_oxygens_on_Si": 0.0, "share_of_its_oxygens_on_Hf": 0.62}}, "Si_O_Si_bridges": 45, "oxygens_on_one_Si": 6, "O_O_bonds": 0}, "structure_from_the_learned_potentials": {"cell_angstrom": [10.5, 10.5, 29.0], "elements": "Si O Si O O Si Si O Si O O O O Si O Si O O O O Si O Si O O Si Si Si O O O O Si O O Si O O O Si O O O Si O Si O O O O O O O Si Si O O O O O O O Si Si Si O Si O O Si O O O Hf O O O Hf Hf O Hf O O O O O O O O O O Hf O O O Hf O O O Hf O O O O O Hf O O O Hf O Hf O Hf Hf O Hf O O O O O Hf Hf O Hf Hf O O O Hf O Hf Hf O O Hf O O O Hf O Hf Hf O O Gd O O O O O Gd V O O Gd O V O O Gd O O Gd Gd", "tags": "0000110001101111111110100001111010101101010011010100110011100000000011001221112122121221222111111121221122212212212212111222111122122112212221111111111111111111111111", "positions_angstrom": [[4.75, 7.036, 8.528], [2.42, 5.132, 5.782], [0.911, 1.338, 6.047], [9.968, 1.146, 5.278], [7.761, 0.249, 12.157], [7.321, 5.624, 9.244], [4.015, 5.354, 6.16], [6.361, 6.863, 8.738], [9.177, 10.267, 5.711], [1.327, 9.159, 9.594], [4.447, 0.633, 9.245], [8.077, 5.046, 7.881], [3.069, 6.454, 12.041], [3.796, 0.208, 10.673], [6.532, 4.519, 10.182], [0.826, 10.461, 10.454], [3.244, 4.569, 10.104], [8.562, 8.765, 10.806], [3.435, 9.251, 11.324], [0.025, 7.297, 11.622], [1.881, 4.823, 9.254], [4.184, 5.686, 7.769], [4.024, 7.708, 11.547], [8.884, 2.545, 7.993], [4.571, 6.675, 5.372], [6.017, 2.934, 6.135], [1.333, 4.062, 6.376], [6.672, 1.155, 11.369], [5.132, 7.976, 12.654], [7.466, 4.814, 12.916], [6.791, 2.616, 11.997], [9.097, 10.41, 7.351], [0.628, 4.022, 11.902], [2.568, 8.235, 5.391], [10.338, 4.987, 12.916], [8.727, 3.839, 7.02], [2.236, 0.822, 10.786], [6.905, 1.15, 9.762], [7.56, 3.459, 5.93], [9.358, 7.351, 10.547], [10.188, 4.301, 6.382], [10.445, 2.583, 12.211], [1.618, 2.688, 5.541], [0.97, 7.788, 8.744], [1.85, 6.443, 8.931], [8.98, 9.63, 12.091], [4.386, 8.223, 7.468], [8.204, 0.117, 17.436], [6.209, 0.022, 7.387], [10.073, 0.729, 9.743], [0.701, 8.116, 7.209], [10.209, 9.089, 5.19], [0.676, 4.43, 10.304], [3.398, 4.864, 11.701], [6.171, 10.5, 5.757], [0.667, 1.459, 7.647], [8.294, 6.16, 10.418], [4.877, 4.479, 12.184], [4.277, 7.322, 10.009], [5.818, 1.536, 5.295], [7.659, 10.104, 5.181], [1.819, 3.884, 7.897], [4.148, 8.184, 5.845], [5.887, 1.155, 8.496], [1.2, 8.951, 5.905], [4.926, 4.071, 5.742], [9.696, 1.158, 8.237], [5.078, 9.391, 5.256], [9.954, 7.393, 9.07], [6.459, 4.243, 11.823], [1.77, 10.483, 5.917], [5.759, 2.565, 7.706], [1.58, 7.853, 20.19], [4.287, 2.544, 23.395], [0.287, 9.548, 21.806], [5.394, 4.814, 17.844], [3.982, 6.58, 19.305], [7.792, 9.725, 19.248], [6.953, 7.794, 22.292], [10.334, 5.564, 15.702], [4.29, 6.043, 23.394], [3.144, 0.795, 23.817], [7.704, 6.005, 18.476], [5.586, 7.793, 23.764], [5.828, 2.189, 17.304], [0.289, 6.046, 21.806], [5.537, 9.547, 21.808], [9.289, 4.367, 20.306], [0.334, 4.294, 23.761], [8.063, 2.544, 22.003], [8.065, 6.044, 22.001], [0.474, 7.218, 16.873], [1.994, 5.821, 17.293], [4.059, 8.96, 15.888], [8.327, 1.444, 14.926], [2.1, 6.014, 19.356], [0.036, 6.218, 18.662], [1.543, 0.861, 20.071], [8.393, 4.294, 23.814], [9.023, 6.29, 19.924], [5.534, 2.545, 21.808], [3.145, 7.795, 23.816], [9.345, 8.417, 19.525], [0.437, 2.884, 18.092], [0.284, 2.543, 21.804], [9.539, 2.543, 23.391], [3.143, 4.295, 23.819], [0.992, 9.043, 17.681], [5.585, 4.293, 23.764], [9.542, 9.543, 23.395], [6.753, 0.715, 20.163], [9.538, 6.043, 23.392], [0.337, 0.795, 23.763], [9.818, 2.576, 19.796], [1.702, 4.294, 22.29], [2.815, 9.545, 22.004], [7.751, 2.048, 16.776], [5.538, 6.044, 21.807], [9.456, 0.483, 19.767], [6.033, 7.064, 16.144], [1.858, 4.192, 20.088], [8.396, 0.796, 23.819], [4.289, 9.545, 23.393], [6.952, 0.794, 22.293], [2.588, 0.704, 17.376], [0.523, 9.552, 19.648], [5.825, 6.121, 19.561], [8.248, 3.827, 15.989], [2.812, 2.545, 22.006], [2.816, 6.043, 22.004], [6.096, 2.516, 19.583], [5.585, 0.796, 23.766], [1.702, 0.794, 22.289], [0.996, 4.072, 16.514], [2.992, 0.248, 14.246], [8.064, 9.545, 22.01], [1.704, 7.794, 22.29], [4.19, 2.511, 19.294], [8.395, 7.792, 23.818], [0.336, 7.796, 23.762], [6.951, 4.294, 22.29], [0.456, 0.092, 15.147], [2.409, 2.106, 18.71], [2.122, 9.858, 15.997], [8.072, 2.61, 18.704], [0.647, 2.984, 14.942], [1.233, 1.372, 13.611], [9.036, 8.812, 13.471], [0.078, 10.221, 11.925], [1.387, 7.968, 15.214], [5.075, 3.963, 15.363], [2.232, 3.946, 12.4], [8.882, 9.851, 15.458], [5.673, 8.652, 16.471], [7.026, 7.68, 20.211], [2.916, 3.39, 16.985], [4.849, 9.754, 13.787], [6.136, 9.051, 18.049], [4.72, 3.609, 16.871], [5.09, 0.624, 11.72], [9.114, 7.747, 16.203], [0.016, 7.022, 13.709], [6.517, 4.347, 20.252], [6.514, 9.603, 15.268], [7.862, 5.899, 16.394], [8.911, 3.393, 13.882]]}, "structure_after_r2SCAN": {"cell_angstrom": [10.5, 10.5, 29.0], "elements": "Si O Si O O Si Si O Si O O O O Si O Si O O O O Si O Si O O Si Si Si O O O O Si O O Si O O O Si O O O Si O Si O O O O O O O Si Si O O O O O O O Si Si Si O Si O O Si O O O Hf O O O Hf Hf O Hf O O O O O O O O O O Hf O O O Hf O O O Hf O O O O O Hf O O O Hf O Hf O Hf Hf O Hf O O O O O Hf Hf O Hf Hf O O O Hf O Hf Hf O O Hf O O O Hf O Hf Hf O O Gd O O O O O Gd V O O Gd O V O O Gd O O Gd Gd", "tags": "0000110001101111111110100001111010101101010011010100110011100000000011001221112122121221222111111121221122212212212212111222111122122112212221111111111111111111111111", "positions_angstrom": [[4.75, 7.036, 8.528], [2.42, 5.132, 5.782], [0.911, 1.338, 6.047], [9.968, 1.146, 5.278], [7.762, 0.321, 12.077], [7.316, 5.628, 9.248], [4.015, 5.354, 6.16], [6.361, 6.863, 8.738], [9.177, 10.267, 5.711], [1.326, 9.162, 9.585], [4.441, 0.651, 9.219], [8.077, 5.046, 7.881], [3.037, 6.454, 12.002], [3.789, 0.239, 10.652], [6.497, 4.569, 10.213], [0.813, 10.457, 10.449], [3.197, 4.551, 10.093], [8.543, 8.812, 10.708], [3.469, 9.274, 11.287], [-0.012, 7.348, 11.586], [1.856, 4.838, 9.232], [4.184, 5.686, 7.769], [4.004, 7.708, 11.538], [8.884, 2.545, 7.993], [4.571, 6.675, 5.372], [6.017, 2.934, 6.135], [1.333, 4.062, 6.376], [6.657, 1.231, 11.351], [5.095, 7.973, 12.659], [7.28, 4.914, 13.012], [6.821, 2.687, 11.994], [9.097, 10.41, 7.351], [0.498, 4.028, 11.806], [2.568, 8.235, 5.391], [10.155, 4.968, 12.779], [8.727, 3.839, 7.02], [2.22, 0.827, 10.774], [6.901, 1.206, 9.748], [7.56, 3.459, 5.93], [9.336, 7.384, 10.501], [10.188, 4.301, 6.382], [10.348, 2.569, 12.046], [1.618, 2.688, 5.541], [0.97, 7.788, 8.744], [1.861, 6.453, 8.906], [8.936, 9.666, 12.017], [4.386, 8.223, 7.468], [7.977, 0.109, 17.364], [6.209, 0.022, 7.387], [10.066, 0.722, 9.731], [0.701, 8.116, 7.209], [10.209, 9.089, 5.19], [0.608, 4.473, 10.224], [3.308, 4.857, 11.693], [6.171, 10.5, 5.757], [0.667, 1.459, 7.647], [8.29, 6.176, 10.411], [4.769, 4.396, 12.162], [4.271, 7.321, 10.002], [5.818, 1.536, 5.295], [7.659, 10.104, 5.181], [1.819, 3.884, 7.897], [4.148, 8.184, 5.845], [5.887, 1.155, 8.496], [1.2, 8.951, 5.905], [4.926, 4.071, 5.742], [9.696, 1.158, 8.237], [5.078, 9.391, 5.256], [9.949, 7.38, 9.032], [6.37, 4.3, 11.853], [1.77, 10.483, 5.917], [5.759, 2.565, 7.706], [1.352, 7.925, 19.983], [4.016, 2.591, 23.186], [0.016, 9.594, 21.597], [5.208, 4.677, 17.712], [3.755, 6.577, 19.047], [7.527, 9.742, 19.189], [6.682, 7.841, 22.083], [10.105, 5.524, 15.592], [4.019, 6.09, 23.184], [2.873, 0.842, 23.607], [7.489, 6.012, 18.271], [5.315, 7.839, 23.555], [5.542, 2.062, 17.108], [0.018, 6.093, 21.597], [5.266, 9.593, 21.599], [9.014, 4.399, 20.136], [0.063, 4.341, 23.552], [7.792, 2.591, 21.794], [7.794, 6.091, 21.792], [0.193, 7.186, 16.771], [1.725, 5.803, 17.161], [3.844, 8.993, 15.824], [8.036, 1.36, 14.817], [1.875, 6.057, 19.22], [-0.178, 6.266, 18.562], [1.285, 0.869, 19.909], [8.122, 4.341, 23.605], [8.76, 6.312, 19.755], [5.263, 2.592, 21.598], [2.874, 7.842, 23.606], [9.092, 8.439, 19.356], [0.167, 2.867, 17.979], [0.013, 2.59, 21.594], [9.268, 2.59, 23.182], [2.872, 4.342, 23.61], [0.578, 9.093, 17.457], [5.314, 4.34, 23.554], [9.27, 9.59, 23.185], [6.484, 0.783, 19.993], [9.267, 6.09, 23.182], [0.066, 0.842, 23.554], [9.5, 2.599, 19.649], [1.431, 4.341, 22.081], [2.544, 9.592, 21.795], [7.463, 1.976, 16.655], [5.266, 6.09, 21.598], [9.186, 0.511, 19.649], [5.656, 6.991, 16.37], [1.63, 4.233, 19.904], [8.124, 0.843, 23.609], [4.018, 9.591, 23.184], [6.681, 0.841, 22.084], [2.312, 0.664, 17.274], [0.246, 9.587, 19.466], [5.596, 6.135, 19.325], [8.07, 3.726, 15.898], [2.541, 2.592, 21.796], [2.545, 6.09, 21.795], [5.82, 2.569, 19.41], [5.314, 0.843, 23.556], [1.43, 0.84, 22.08], [0.733, 4.06, 16.425], [2.864, 0.208, 14.17], [7.793, 9.592, 21.801], [1.433, 7.841, 22.081], [3.93, 2.552, 19.028], [8.124, 7.838, 23.609], [0.065, 7.842, 23.553], [6.68, 4.341, 22.081], [0.317, 0.195, 15.006], [2.129, 2.1, 18.563], [1.897, 9.834, 15.871], [7.773, 2.631, 18.545], [0.418, 3.002, 14.824], [1.187, 1.445, 13.494], [8.875, 8.845, 13.381], [0.046, 10.216, 11.897], [1.145, 7.972, 15.134], [4.826, 3.856, 15.207], [2.099, 3.963, 12.355], [8.805, 9.832, 15.44], [5.414, 8.649, 16.494], [6.781, 7.688, 20.016], [2.628, 3.341, 16.805], [4.791, 9.802, 13.78], [5.835, 9.175, 18.047], [4.442, 3.504, 16.739], [5.07, 0.721, 11.684], [8.872, 7.631, 15.937], [-0.273, 6.994, 13.696], [6.262, 4.395, 20.065], [6.389, 9.442, 15.274], [7.53, 5.819, 16.151], [8.747, 3.315, 13.797]]}, "run_times": ["melt and quench of 2 cells with the learned potential PET-MAD, 64 runs (166 atoms): 2,123 to 7,068 s each on 4 vCPUs (AMD EPYC, Intel Xeon).", "r²SCAN relaxation in VASP, 128 runs (166 atoms): 1,186 to 7,533 s each on 16 vCPUs (AMD EPYC, Intel Xeon).", "HSE06 single point in VASP, 4 runs (166 atoms): 1,596 to 2,105 s each on 16 vCPUs (AMD EPYC)."]}